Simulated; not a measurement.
{"formula": "MgI2", "space_group": "R-3m", "property": "orbital make-up of the electronic states", "method": {"name": "r²SCAN+rVV10, with Löwdin's projections of the states", "program": "our DFT code", "known_error": "In our tests on 61 crystals, our DFT code and VASP agreed within 0.05 eV on a centre and 1 point on a share nine times in ten, but another choice of orbitals often changes a share by 10 to 60% of itself, and typically moves a centre by 0.1 eV, or by 0.3 for an early metal's d and 0.7 for a metal's p."}, "notes": ["Our DFT code projects the states on free atoms' orbitals, made orthogonal by Löwdin's method, and our own script averages over energy, so counts and shares are approximate.", "A shell's centre is the mean energy of the middle 80% of its filled states, over all its element's atoms, and its marks are the means around their 10% and 90% points. Its count includes its share of the bonds, so a formally empty shell has one too.", "Energies are from the valence-band top, and states are counted down to −17 eV. A shell may have gaps between its marks, so its centre is a mean and needn't be a level. Weight in a distant band can pull a mark far out, and the centre too.", "The shares of the highest filled and the lowest empty state are means over any states that are degenerate with them. Those within 0.3 eV can differ, since a flatter band nearby can outweigh that state.", "These states are calculated without spin–orbit coupling, which would split I 5p.", "The remaining notes are on the crystal's structure and ground state.", "The gap of a halide in r²SCAN+rVV10 is typically 25 to 35% too narrow, by our tests.", "With spin–orbit coupling a gap in r²SCAN+rVV10 is usually too narrow, so it needn't be nearer the real one than the gap without."], "caution": "Some of these results are doubtful; see the notes after them.", "structure": {"cell": {"a": 4.154, "c": 20.704}, "sites": [["Mg", "3a", 0, 0, 0], ["I", "6c", 0, 0, 0.2527]], "relaxed_in": "r²SCAN+rVV10", "starting_structure": "a calculated one from the Alexandria database"}, "values": {"filled_shells": {"I 5p": {"electrons_per_atom": 5.6, "centre_eV": -1.52, "lower_mark_eV": -3.1, "upper_mark_eV": -0.4}}, "shares_within_0.3_eV_of_the_valence_band_top_percent": {"I 5p": 99, "the rest": 1}, "shares_within_0.3_eV_of_the_conduction_band_bottom_percent": {"I 5p": 19, "the rest": 81}, "shares_of_the_highest_filled_state_percent": {"I 5p": 99, "the rest": 1}, "shares_of_the_lowest_empty_state_percent": {"I 5p": 19, "the rest": 81}}, "ground_state": {"method": "r²SCAN+rVV10", "program": "our DFT code", "energy_above_hull_meV_per_atom": 0, "magnetic_order": "none"}, "notes_on_the_results": {"notes": ["The rest of the states lies in shells that aren't named, such as most elements' outer s, or in no orbital, as between the atoms. At the conduction-band bottom it is so large that the named shells are a poor description. Most metals' empty p shells aren't projected on, so their neighbours' counts and shares take in part of that weight.", "The remaining notes are on the crystal's structure and ground state.", "The crystal's relaxation began in space group C2/m with 3 atoms in the primitive cell, and ended within 0.03 Å of the higher symmetry of space group R-3m."]}, "run_times": {"this_property": ["Our DFT code, r²SCAN+rVV10 single point with density of states (3 atoms, 196 k-points, 2,048-point k-mesh for the density of states): 16 s on 16 vCPUs (Intel Xeon)."]}}